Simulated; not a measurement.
{"material": "amorphous SiO₂/largely crystalline HfO₂ with an oxide layer of 75% W and 25% Nb", "family": "dipole layers between amorphous silica and largely crystalline hafnia", "design": {"dopant": "W", "codopant": "Nb", "share": 25}, "added_cations_1e14_per_cm2": {"Nb": 1.81, "W": 5.44}, "method": "Learned potentials made this structure. NEP89 quenched the two films, and PET-MAD relaxed them, and then, with every mass set to 25 u, melted the middle of the stack at 5000 K, held it at 3200 K for 4.5 ps, cooled it to 1400 K in 9 ps and then to 100 K, and relaxed it. r²SCAN at 500 eV (PAW, Γ point, dipole correction) then relaxed it for up to 12 steps, towards 0.12 eV/Å. Atoms tagged 0 stayed where the potentials put them, and those tagged 2 moved as one body. The undoped stacks' and crystalline oxides' values were calculated beforehand in the DFT code, with the same PAW files. A threshold shift is the vacuum step of a blank, which is the same stack with a layer of HfO₂, less this stack's.", "check_against_measurements": "This method missed its check: for six elements, differences between mean shifts were 0.32 V off, where 0.25 was allowed and predicting no change gives 0.44. That supports a large change's direction, and not its size. The other quantities are unchecked. No measured shift was compared for Nb. No measured shift was compared for W.", "limits": "There is no silicon channel, gate metal or fixed charge, and the layer was put at the interface by hand. The potentials have no explicit long-range electrostatics. PET-MAD's energies favour large dipoles more than r²SCAN's do, so it probably exaggerates differences between layers. The slab's free faces can set its gap. The melt's height is fixed by an assumed volume for each oxide, which the added thickness mostly repeats.", "note": "This is one small glass. Its step scatters from glass to glass by 0.6 to 1.2 V, depending on the layer, so only the mean of many is a prediction. A state's shares are as the DFT code divides it among the atoms, and another division would give other shares.", "zero_of_the_shifts": "The blank only adds HfO₂ to HfO₂, which should shift nothing, yet its vacuum step lies 0.26 ± 0.05 V from that of the stack with no layer, for an unknown cause. So the zero of these shifts is unsure by about that much, and those from the blank were mostly more negative than the measured ones. This layer's mean shift is negative from the blank and positive from the stack with no layer, so the calculation doesn't show which way it moves a threshold.", "threshold_shift_of_all_cells_V": {"mean": -0.154, "standard_error": 0.077, "cells": 127, "mean_from_the_stack_with_no_layer": 0.11}, "r2SCAN": {"vacuum_step_hafnia_less_silica_eV": -0.768, "slab_gap_eV": 2.767, "highest_filled_state_shares": {"Si": 0.0, "O": 0.95, "Hf": 0.04, "W": 0.0, "Nb": 0.0}, "lowest_empty_state_shares": {"Si": 0.01, "O": 0.33, "Hf": 0.02, "W": 0.21, "Nb": 0.44}, "threshold_shift_V": -1.207, "largest_force_left_eV_per_angstrom": 0.103, "dopants": {"Nb": {"effective_coordination_number": 5.82, "oxygen_bond_angstrom": 2.011, "share_of_its_oxygens_on_Si": 0.09, "share_of_its_oxygens_on_Hf": 0.73}, "W": {"effective_coordination_number": 4.85, "oxygen_bond_angstrom": 1.854, "share_of_its_oxygens_on_Si": 0.17, "share_of_its_oxygens_on_Hf": 0.67}}, "Si_O_Si_bridges": 42, "oxygens_on_one_Si": 12, "O_O_bonds": 0}, "structure_from_the_learned_potentials": {"cell_angstrom": [10.5, 10.5, 31.0], "elements": "Si Si O O O Si O Si Si O O Si O O Si O O O O O O Si O O Si Si Si Si O O O Si O O O O Si O Si O O O O O Si O O O Si O O Si O Si O O Si O O O Si O Si O O O O O Si O Si O O O O Hf O Hf O Hf O O Hf O Hf Hf O O Hf O O O Hf O Hf O Hf O O O Hf O Hf O Hf Hf O Hf O O O O O O O O O O O O Hf O O O O Hf Hf O O Hf O O O Hf Hf Hf O Hf O O Hf O O O O O O W W O W O W O O O O O W O Nb O O W O O O O O O O O O O Nb", "tags": "0110110001000111101101101011110110011101111111001001001110100000110001002121111122221222211212122111112211122121112121212212121212222122211122111111111111111111111111111111111", "positions_angstrom": [[5.265, 9.789, 6.517], [7.54, 5.786, 9.603], [0.211, 5.58, 17.574], [4.364, 3.748, 6.922], [8.673, 5.367, 10.689], [1.001, 6.595, 12.412], [2.082, 4.79, 7.572], [4.171, 7.804, 8.53], [0.012, 1.104, 7.244], [3.242, 9.619, 12.271], [4.382, 6.175, 8.249], [0.307, 8.926, 6.252], [2.952, 1.602, 7.727], [10.221, 10.055, 14.364], [9.282, 8.526, 11.574], [7.417, 2.364, 15.617], [8.994, 1.436, 12.919], [5.263, 8.869, 7.894], [1.195, 5.964, 13.931], [8.942, 7.446, 15.463], [6.665, 4.502, 9.042], [3.668, 8.195, 11.667], [1.802, 2.939, 9.46], [0.81, 10.486, 6.355], [0.128, 0.61, 18.466], [8.231, 9.89, 6.489], [7.39, 7.46, 14.98], [6.591, 7.349, 12.134], [0.751, 5.36, 11.402], [1.275, 0.919, 12.626], [0.596, 0.721, 8.742], [8.466, 2.697, 12.049], [5.348, 8.553, 18.2], [3.448, 6.298, 5.881], [4.139, 8.991, 5.591], [9.937, 9.963, 11.694], [2.691, 0.581, 11.913], [7.313, 2.524, 10.86], [2.056, 1.378, 9.06], [10.197, 7.518, 12.466], [9.418, 8.113, 10.04], [0.637, 10.443, 17.135], [6.579, 6.629, 10.65], [2.415, 7.231, 12.019], [10.075, 4.585, 10.615], [3.813, 1.645, 12.367], [1.498, 8.148, 5.461], [10.365, 4.466, 9.048], [10.254, 0.393, 12.981], [6.758, 9.815, 5.83], [2.825, 8.132, 7.672], [6.122, 3.251, 9.972], [8.307, 6.558, 8.341], [2.994, 7.885, 6.064], [3.935, 8.135, 10.076], [2.687, 0.584, 10.285], [4.448, 3.114, 12.45], [8.932, 0.849, 6.881], [7.725, 8.516, 12.016], [9.318, 9.075, 5.563], [3.603, 5.219, 7.142], [0.397, 2.699, 7.133], [4.455, 2.186, 7.528], [5.073, 0.924, 6.691], [5.011, 3.722, 11.064], [9.832, 3.161, 11.304], [5.297, 2.321, 8.927], [10.45, 8.149, 7.67], [1.056, 3.74, 8.242], [5.056, 7.783, 12.38], [9.045, 8.014, 8.5], [8.076, 9.159, 7.922], [2.133, 5.674, 25.479], [6.496, 7.136, 16.334], [9.128, 5.674, 25.476], [8.749, 5.919, 17.446], [6.037, 0.321, 16.946], [3.767, 5.416, 21.291], [9.28, 7.037, 21.596], [7.551, 5.69, 21.417], [9.122, 2.864, 25.535], [2.127, 0.423, 25.485], [0.38, 1.715, 25.113], [0.384, 0.462, 23.53], [8.961, 8.343, 20.069], [9.135, 9.553, 24.016], [9.133, 0.425, 25.487], [0.379, 3.188, 23.727], [3.881, 6.964, 25.111], [9.217, 1.866, 21.055], [6.977, 7.391, 20.504], [5.63, 8.113, 25.539], [7.523, 0.675, 21.352], [5.626, 0.423, 25.472], [9.936, 9.191, 16.114], [7.388, 0.456, 23.529], [2.131, 4.301, 24.008], [9.186, 4.502, 21.891], [0.602, 7.385, 19.834], [1.558, 9.45, 21.719], [4.102, 1.08, 21.502], [5.739, 9.964, 21.881], [9.126, 4.299, 24.01], [7.366, 5.71, 23.529], [0.368, 5.711, 21.265], [5.616, 8.803, 20.147], [9.464, 1.748, 18.262], [5.624, 4.303, 24.012], [2.133, 2.866, 25.536], [7.423, 9.786, 19.875], [2.131, 8.116, 25.537], [2.528, 8.304, 18.777], [8.735, 5.544, 19.476], [5.963, 2.04, 21.564], [7.385, 8.434, 23.727], [5.728, 2.928, 17.837], [5.626, 5.671, 25.49], [9.129, 9.848, 21.893], [3.868, 0.454, 23.524], [8.31, 3.764, 17.814], [5.631, 9.545, 24.008], [5.623, 2.864, 25.536], [4.149, 9.027, 15.749], [3.882, 8.43, 23.719], [4.202, 7.347, 20.693], [3.876, 1.714, 25.105], [2.056, 3.173, 19.943], [3.878, 3.178, 23.711], [2.008, 4.393, 21.894], [7.38, 6.963, 25.113], [0.384, 8.434, 23.716], [0.385, 5.711, 23.524], [7.373, 3.184, 23.717], [0.337, 0.625, 21.361], [0.383, 6.967, 25.107], [2.132, 9.552, 24.01], [3.885, 5.707, 23.528], [4.204, 4.372, 17.354], [7.141, 3.921, 20.342], [8.917, 7.84, 18.096], [7.376, 1.717, 25.107], [9.136, 8.114, 25.539], [2.14, 1.649, 21.593], [4.909, 4.782, 19.262], [1.162, 1.386, 19.435], [3.147, 4.067, 12.84], [0.715, 3.114, 14.216], [5.577, 2.96, 19.703], [1.59, 6.754, 18.011], [5.542, 4.505, 15.73], [2.456, 8.26, 20.608], [7.269, 1.791, 19.345], [6.951, 3.871, 14.782], [3.091, 6.146, 17.265], [6.869, 9.025, 14.909], [2.904, 3.191, 18.169], [3.971, 3.252, 20.831], [0.971, 7.861, 16.741], [1.944, 4.289, 14.195], [3.667, 9.725, 20.57], [7.573, 1.471, 17.379], [8.498, 10.481, 16.8], [7.95, 3.786, 13.145], [5.683, 9.045, 16.468], [10.201, 10.004, 19.613], [4.716, 1.295, 19.552], [8.102, 5.008, 15.567], [2.111, 6.914, 21.834], [5.54, 3.164, 13.598], [0.184, 3.929, 19.93], [5.637, 5.041, 21.947], [7.007, 6.642, 13.581], [2.209, 5.459, 19.651], [2.838, 4.116, 15.676], [8.872, 3.406, 19.587]]}, "structure_after_r2SCAN": {"cell_angstrom": [10.5, 10.5, 31.0], "elements": "Si Si O O O Si O Si Si O O Si O O Si O O O O O O Si O O Si Si Si Si O O O Si O O O O Si O Si O O O O O Si O O O Si O O Si O Si O O Si O O O Si O Si O O O O O Si O Si O O O O Hf O Hf O Hf O O Hf O Hf Hf O O Hf O O O Hf O Hf O Hf O O O Hf O Hf O Hf Hf O Hf O O O O O O O O O O O O Hf O O O O Hf Hf O O Hf O O O Hf Hf Hf O Hf O O Hf O O O O O O W W O W O W O O O O O W O Nb O O W O O O O O O O O O O Nb", "tags": "0110110001000111101101101011110110011101111111001001001110100000110001002121111122221222211212122111112211122121112121212212121212222122211122111111111111111111111111111111111", "positions_angstrom": [[5.265, 9.789, 6.517], [7.535, 5.794, 9.591], [0.123, 5.741, 17.386], [4.364, 3.748, 6.922], [8.663, 5.39, 10.684], [1.082, 6.592, 12.401], [2.082, 4.79, 7.572], [4.171, 7.804, 8.53], [0.012, 1.104, 7.244], [3.103, 9.566, 12.254], [4.382, 6.175, 8.249], [0.307, 8.926, 6.252], [2.952, 1.602, 7.727], [10.228, 10.114, 14.26], [9.384, 8.571, 11.545], [7.344, 2.514, 15.456], [8.966, 1.45, 12.849], [5.263, 8.869, 7.894], [1.212, 5.923, 13.905], [9.025, 7.531, 15.259], [6.665, 4.502, 9.042], [3.688, 8.196, 11.66], [1.802, 2.937, 9.456], [0.81, 10.486, 6.355], [0.095, 0.78, 18.277], [8.231, 9.89, 6.489], [7.461, 7.51, 14.855], [6.638, 7.418, 12.072], [0.74, 5.377, 11.393], [1.299, 1.019, 12.572], [0.596, 0.721, 8.742], [8.438, 2.708, 11.989], [5.371, 8.614, 17.989], [3.448, 6.298, 5.881], [4.139, 8.991, 5.591], [9.997, 10.032, 11.601], [2.703, 0.575, 11.89], [7.286, 2.506, 10.814], [2.056, 1.378, 9.06], [10.358, 7.614, 12.422], [9.46, 8.104, 10.025], [0.617, 10.619, 16.954], [6.584, 6.687, 10.6], [2.559, 7.098, 12.03], [10.065, 4.608, 10.608], [3.923, 1.543, 12.324], [1.498, 8.148, 5.461], [10.365, 4.466, 9.048], [10.274, 0.465, 12.902], [6.758, 9.815, 5.83], [2.825, 8.132, 7.672], [6.1, 3.26, 9.964], [8.307, 6.558, 8.341], [2.994, 7.885, 6.064], [3.92, 8.153, 10.063], [2.712, 0.582, 10.263], [4.377, 3.087, 12.391], [8.932, 0.849, 6.881], [7.831, 8.522, 12.006], [9.318, 9.075, 5.563], [3.603, 5.219, 7.142], [0.397, 2.699, 7.133], [4.455, 2.186, 7.528], [5.073, 0.924, 6.691], [4.956, 3.727, 11.022], [9.815, 3.174, 11.267], [5.297, 2.321, 8.927], [10.45, 8.149, 7.67], [1.056, 3.74, 8.242], [5.135, 7.944, 12.324], [9.045, 8.014, 8.5], [8.076, 9.159, 7.922], [2.078, 5.81, 25.266], [6.676, 7.207, 16.273], [9.074, 5.81, 25.262], [8.628, 6.109, 17.272], [6.004, 0.462, 16.782], [3.719, 5.58, 21.086], [9.223, 7.187, 21.41], [7.478, 5.856, 21.204], [9.067, 3.0, 25.322], [2.073, 0.559, 25.272], [0.325, 1.851, 24.9], [0.329, 0.598, 23.316], [8.914, 8.504, 19.886], [9.081, 9.689, 23.802], [9.079, 0.561, 25.274], [0.324, 3.324, 23.514], [3.826, 7.1, 24.898], [9.169, 2.016, 20.866], [6.932, 7.563, 20.303], [5.576, 8.249, 25.325], [7.463, 0.816, 21.155], [5.572, 0.559, 25.258], [9.9, 9.306, 16.034], [7.334, 0.592, 23.316], [2.077, 4.437, 23.795], [9.122, 4.644, 21.649], [0.555, 7.535, 19.641], [1.484, 9.581, 21.49], [4.052, 1.215, 21.307], [5.687, 10.112, 21.669], [9.071, 4.435, 23.796], [7.312, 5.846, 23.316], [0.31, 5.882, 21.079], [5.564, 8.962, 19.925], [9.434, 1.93, 18.089], [5.569, 4.439, 23.799], [2.078, 3.002, 25.323], [7.366, 9.946, 19.664], [2.076, 8.252, 25.324], [2.529, 8.379, 18.574], [8.629, 5.723, 19.275], [5.907, 2.193, 21.384], [7.33, 8.57, 23.513], [5.688, 3.03, 17.654], [5.571, 5.807, 25.277], [9.073, 9.987, 21.675], [3.814, 0.59, 23.311], [8.219, 3.891, 17.658], [5.577, 9.681, 23.795], [5.569, 3.0, 25.323], [4.232, 9.134, 15.554], [3.827, 8.566, 23.505], [4.16, 7.5, 20.498], [3.821, 1.85, 24.892], [1.993, 3.325, 19.775], [3.823, 3.314, 23.497], [1.952, 4.541, 21.674], [7.325, 7.099, 24.9], [0.329, 8.57, 23.503], [0.33, 5.847, 23.311], [7.319, 3.32, 23.504], [0.292, 0.768, 21.162], [0.329, 7.103, 24.894], [2.078, 9.688, 23.797], [3.83, 5.843, 23.314], [4.153, 4.48, 17.17], [7.074, 4.069, 20.152], [8.927, 8.055, 17.881], [7.322, 1.853, 24.894], [9.081, 8.25, 25.326], [2.096, 1.788, 21.406], [4.877, 4.924, 19.05], [1.112, 1.551, 19.263], [2.934, 3.854, 12.683], [0.512, 3.121, 14.214], [5.516, 3.097, 19.517], [1.537, 6.85, 17.798], [5.532, 4.726, 15.606], [2.402, 8.394, 20.394], [7.231, 1.935, 19.186], [6.905, 4.043, 14.645], [2.981, 6.184, 16.976], [6.899, 9.057, 14.747], [2.891, 3.299, 18.04], [3.922, 3.399, 20.635], [0.972, 8.022, 16.571], [1.83, 4.19, 14.106], [3.609, 9.866, 20.358], [7.562, 1.67, 17.227], [8.456, 10.654, 16.647], [7.892, 3.834, 13.018], [5.745, 9.201, 16.302], [10.145, 10.172, 19.408], [4.7, 1.41, 19.366], [8.127, 5.112, 15.41], [2.064, 7.065, 21.648], [5.429, 3.305, 13.549], [0.133, 4.14, 19.706], [5.578, 5.201, 21.732], [6.998, 6.645, 13.499], [2.19, 5.632, 19.44], [2.828, 3.969, 15.508], [8.829, 3.56, 19.438]]}, "run_times": ["melt and quench of 2 cells with the learned potential PET-MAD, 64 runs (175 atoms): 2,221 to 6,387 s each on 4 vCPUs (AMD EPYC, Intel Xeon).", "r²SCAN relaxation, 128 runs (175 atoms): 112 to 1,471 s each on 16 vCPUs (AMD EPYC, Intel Xeon).", "HSE06 single point, 4 runs (175 atoms): 628 to 1,194 s each on 16 vCPUs (AMD EPYC, Intel Xeon)."]}